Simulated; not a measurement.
{"formula": "Ru3Zn", "space_group": "P-6m2", "property": "relaxed structure and formation energy", "method": {"name": "r²SCAN", "program": "dft", "known_error": "On alloys and other crystals with few anions or none in our tests, it missed measured formation enthalpies by 0.05 eV per atom and volumes by 1.5% on average. Its competing phases and elements may have used any of our builds. Put on one zero, their energies agreed within 0.13 meV per atom in nine of ten, but about one magnetic run in fifty ended in another state."}, "notes": ["A learned potential took the relaxation's first steps, and DFT finished it. No distortion of lower symmetry was looked for, except any that an order of spins or orbitals brings, so the crystal may be unstable against one.", "The hull is built from a list of measured and predicted phases of these elements, in the same method. Most of those were relaxed by a learned potential and then loosely by DFT, which in a few left the potential's cell as it was.", "In our tests the cohesive energies of 22 transition metals missed by 0.4 eV per atom on average, and a compound carries its elements' errors in proportion.", "The states at the Fermi level are averaged over about 0.1 eV.", "A label such as Ru1 counts that element's sites, in the structure's order.", "The formation energy is relative to hcp Ru and hcp Zn.", "Our list of phases has no other structure of this formula, so none was compared."], "values": {"formation_energy_eV_per_atom": -0.022, "energy_above_hull_meV_per_atom": 37, "cohesive_energy_eV_per_atom": 5.11, "band_gap_eV": 0.0, "states_at_fermi_level_per_eV_per_atom": 0.5, "unenhanced_sommerfeld_coefficient_mJ_per_K2_per_mol_of_atoms": 1.19, "density_g_per_cm3": 11.27, "volume_Å3_per_atom": 13.58, "magnetic_order": "none", "dimensions_of_bonding": 3, "is_polar": false, "nearest_neighbours_Å": {"Ru–Ru": 2.59, "Ru–Zn": 2.7}, "neighbours": {"Ru1": "12 Ru (6 at 2.59 and 6 at 2.71 Å) [anticuboctahedron]", "Ru2": "9 Ru (3 at 2.59 and 6 at 2.71 Å) and 3 Zn at 2.70 Å [anticuboctahedron]", "Zn": "6 Ru at 2.70 Å and 6 Zn at 2.71 Å [anticuboctahedron]"}, "lowest_mixture_of_other_formulas": [{"formula": "Ru", "share_of_atoms": 0.667}, {"formula": "RuZn3", "space_group": "I4/mmm", "share_of_atoms": 0.333, "formation_energy_eV_per_atom": -0.175, "structure_is_from": "the Materials Project"}], "energy_above_that_mixture_meV_per_atom": 37}, "structure": {"cell": {"a": 2.712, "c": 8.527}, "sites": [["Ru", "1a", 0, 0, 0], ["Ru", "2h", "1/3", "2/3", 0.2427], ["Zn", "1b", 0, 0, 0.5]], "relaxed_in": "r²SCAN", "before_relaxation": {"source": "a calculated one from the Alexandria database", "space_group": "P-6m2", "cell": {"a": 2.745, "c": 8.592}, "sites": [["Ru", "1a", 0, 0, 0], ["Ru", "2h", "1/3", "2/3", 0.2429], ["Zn", "1b", 0, 0, 0.5]]}}, "notes_on_the_results": {"notes": ["No lower state came from starting with parallel or opposed spins."]}, "run_times": {"relaxation_and_ground_state": ["The learned potential PET-MAD, first guess at the structure, which DFT may not use (4 atoms): 14 s on 4 vCPUs (AMD EPYC).", "r²SCAN single point, 11 runs: from 5 s (4 atoms, 676 k-points, light settings) to 39 s (8 atoms, 392 k-points, spin-polarised, light settings) on 4 vCPUs (Intel Xeon), summing to 2.8 min.", "r²SCAN relaxation (4 atoms, 980 k-points, 6 steps): 9 s on 4 vCPUs (Intel Xeon).", "r²SCAN relaxation (4 atoms, 4,608 k-points, 6 steps): 7 s on 16 vCPUs (AMD EPYC).", "r²SCAN single point with band energies (4 atoms, 1,125 k-points, bands at 305 k-points): 18 s on 4 vCPUs (Intel Xeon).", "Together these used 16 vCPU-minutes."]}}